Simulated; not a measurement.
{"material": "NbN on InP(001)", "family": "semiconductors under one contact", "design": {"semiconductor": "InP", "face": "(001)", "contact": "NbN"}, "name": "NbN on InP(001)", "semiconductor": "InP", "semiconductor_face": "(001)", "contact": "NbN", "contact_structure": "rock salt", "contact_space_group": "Fm-3m", "spin": "none, so any magnetic order is left out", "terminating_element": null, "segregated_element": null, "method": "Periodic cells of alternating semiconductor and contact, each with two interfaces and its own orientation of the contact, which takes the strain. The learned potential PET-MAD chose each cell's endings and arrangement. Our DFT code then relaxed all but the semiconductor's middle in r²SCAN (PAW, 480 eV). A barrier joins r²SCAN's Fermi level to the bulk's HSE06 band edges through the electrostatic potential in that middle, with spin–orbit coupling in the valence edge. It and the interface energy are means of the cell's two interfaces. The interface energy is against the bulk semiconductor and a bulk supercell of the strained contact that is free to distort, at the chemical potentials given, which are in the middle of any range that is left free, and against the pure element for any added atoms. That supercell has the area in which the cell was searched, and is at least 8 Å thick. The interface energy with no reservoir has each cell at the potentials that favour it least, of those that the two crystals allow. A relaxation has settled once its forces are under 0.12 eV/Å and the next step promises under 0.03 eV, or once they are under 0.35 eV/Å and two steps have gained under 0.03 eV.", "check_against_measurements": {"summary": "The calculated electron barriers were compared with 84 published values, for cleanly laid metals and a few silicides on 16 semiconductors, and their difference between two semiconductors under one contact was 0.42 eV off (root mean square), or 0.38 eV without two partly finished cases. Diamond, SiC, GaN and ZnO were then set aside, as their barriers had been 0.6 to 1.2 eV off in separate checks of changing the contact, and on the other eleven it was 0.30 eV off, against 0.58 eV for predicting none, with barriers that were 0.16 eV too low on average, and nearly 0.4 eV on ZnS, ZnTe and CdTe. The difference between two contacts on one III–V crystal was worse than predicting none, and so was that between two nitrides or other such compounds on Si or Ge. On Ge, counting a later comparison, six of the seven contacts that were calculated under 0.35 eV measure 0.49 to 0.60. The ordered alloys, InAs, GaSb, AlSb, AlP, BP, BAs, BeTe, CdSe, the polar faces of CdS, compound contacts on any of these but Si and Ge, hole barriers, interface energies and the effect of changing the face are unchecked.", "properties": {"electron barrier": {"bar": "missed, with an error in a change of 0.42 eV, against a bar of 0.40 and 1.50 for predicting no change, once two partly finished cases are counted", "least_change_taken_as_resolved": "0.45 eV"}}, "failed": {"a barrier's change between two contacts on one III–V crystal": "an error in a change of 0.22 eV, against a bar of 0.40 and 0.17 for predicting no change", "a barrier's change between two nitrides or other such compounds on Si or Ge": "an error in a change of 0.36 eV, against a bar of 0.40 and 0.26 for predicting no change"}}, "notes": ["every interface is clean and at 0 K; the search lets the outer 3 to 4 Å of each crystal mix, which for a reactive metal can take up most or all of the contact, as that may be only 11 Å thick", "the search is short and can miss the lowest arrangement, and the barriers have no image lowering or band bending", "the k-mesh is shifted to leave out the zone's centre, so states at a band's very edge aren't sampled; a negative barrier means that the Fermi level lies in the band, and its size is rough", "VASP supplied the band edges' small steps from the k-mesh to the true extrema, and the spin–orbit shift"], "caution": "Some of these results are doubtful; see the notes after them.", "electron_barrier_eV": 0.39, "hole_barrier_eV": 0.94, "hse06_band_gap_eV": 1.34, "interface_energy_J_per_m2": 1.14, "interface_energy_with_no_reservoir_J_per_m2": 1.38, "values_are": "means over the cells", "cells_without_a_result": 0, "barrier_standard_error_eV": 0.1, "barrier_standard_error_is": "from the 0.14 eV by which such a contact's cells usually scatter", "chemical_potentials_against_the_elements_eV": {"In": -0.38, "P": -0.38, "Nb": -1.11, "N": -1.11}, "cells": [{"contact_face": "(100)", "contact_strains_percent": [-0.2, -0.2], "area_angstrom2": 87.1, "formula": "In40N54Nb54P45", "electron_barrier_eV": 0.47, "hole_barrier_eV": 0.86, "interface_energy_J_per_m2": 1.14, "k_mesh": [4, 4, 1], "largest_force_eV_per_angstrom": 0.243, "relaxation_settled": false, "thickest_mixed_layer_angstrom": 0.0, "contact_atoms": 108, "contact_atoms_over_3.6_angstrom_from_the_semiconductors": 78, "structure_from_the_learned_potential": {"lattice_angstrom": [[4.174, 8.349, 0.0], [-8.349, 4.174, 0.0], [-4.182, -2.793, 39.694]], "species": ["N", "N", "N", "N", "N", "N", "N", "N", "N", "Nb", "Nb", "Nb", "Nb", "Nb", "Nb", "Nb", "Nb", "Nb", "Nb", "Nb", "Nb", "Nb", "Nb", "N", "N", "Nb", "Nb", "Nb", "Nb", "N", "N", "N", "N", "N", "N", "N", "P", "P", "P", "P", "P", "In", "In", "In", "In", "In", "P", "P", "P", "P", "P", "In", "In", "In", "In", "In", "P", "P", "P", "P", "P", "In", "In", "In", "In", "In", "P", "P", "P", "P", "P", "In", "In", "In", "In", "In", "P", "P", "P", "P", "P", "In", "In", "In", "In", "In", "P", "P", "P", "P", "P", "In", "In", "In", "In", "In", "P", "P", "P", "P", "P", "In", "In", "In", "In", "In", "P", "P", "P", "P", "P", "In", "In", "In", "In", "In", "P", "P", "P", "P", "P", "N", "N", "N", "N", "N", "N", "N", "Nb", "Nb", "Nb", "Nb", "N", "N", "Nb", "Nb", "Nb", "Nb", "Nb", "Nb", "Nb", "Nb", "Nb", "Nb", "Nb", "Nb", "Nb", "Nb", "N", "N", "N", "N", "N", "N", "N", "N", "N", "Nb", "Nb", "Nb", "Nb", "Nb", "Nb", "Nb", "Nb", "Nb", "N", "N", "N", "N", "N", "N", "N", "N", "N", "Nb", "Nb", "Nb", "Nb", "Nb", "Nb", "Nb", "Nb", "Nb", "N", "N", "N", "N", "N", "N", "N", "N", "N"], "cartesian_positions_angstrom": [[-0.787, 3.476, -16.604], [-3.385, 4.859, -16.591], [0.772, 6.309, -16.554], [-0.786, 10.427, -16.546], [-2.107, 7.668, -16.535], [2.116, 9.018, -16.558], [-4.944, 8.97, -16.537], [-6.272, 6.278, -16.562], [-3.406, 11.899, -16.542], [2.887, 6.933, -16.356], [-2.889, 9.77, -16.345], [-1.309, 5.582, -16.342], [-5.48, 4.211, -16.337], [-2.862, 2.75, -16.346], [1.294, 4.173, -16.34], [0.001, 8.372, -16.307], [0.007, 1.456, -16.337], [-4.19, 6.893, -16.326], [-2.063, 7.677, -14.403], [2.053, 9.018, -14.412], [-6.263, 6.262, -14.379], [-3.555, 4.962, -14.292], [-0.622, 3.393, -14.299], [2.641, 6.96, -14.233], [-2.644, 9.732, -14.219], [0.556, 6.188, -14.257], [-0.562, 10.512, -14.252], [-3.57, 11.735, -14.27], [-4.783, 9.14, -14.262], [-5.64, 4.16, -14.204], [1.466, 4.187, -14.21], [-2.698, 2.811, -14.199], [-1.482, 5.536, -14.193], [-0.004, 1.302, -14.175], [-4.176, 7.045, -14.158], [-0.004, 8.346, -14.095], [-4.176, 10.463, -11.922], [-4.132, 5.056, -11.722], [-0.045, 3.287, -11.729], [-4.281, 2.812, -11.634], [0.11, 5.53, -11.634], [-6.269, 6.253, -10.434], [-2.083, 6.011, -10.315], [-2.091, 2.331, -10.311], [-2.21, 10.448, -10.354], [2.207, 6.244, -10.352], [-2.07, 8.26, -9.008], [2.072, 8.432, -9.004], [-6.391, 4.203, -8.853], [-6.127, 8.31, -8.856], [-2.083, 4.173, -8.59], [-0.001, 8.35, -7.478], [-4.292, 4.179, -7.337], [-4.075, 8.32, -7.384], [-0.098, 0.026, -7.383], [0.122, 4.169, -7.336], [-4.2, 2.05, -5.926], [-4.174, 6.267, -5.881], [-4.173, 10.435, -5.931], [0.001, 2.079, -5.881], [0.027, 6.297, -5.926], [2.087, 6.262, -4.428], [-2.087, 2.087, -4.428], [-2.087, 6.262, -4.428], [-2.087, 10.436, -4.428], [-6.262, 6.262, -4.428], [2.087, 8.349, -2.952], [-2.087, 4.174, -2.952], [-2.087, 8.349, -2.952], [-6.262, 4.174, -2.952], [2.087, 4.174, -2.952], [-4.174, 8.349, -1.476], [0.0, 0.0, -1.476], [0.0, 4.174, -1.476], [0.0, 8.349, -1.476], [-4.174, 4.174, -1.476], [-4.174, 10.436, 0.0], [0.0, 2.087, 0.0], [0.0, 6.262, 0.0], [-4.174, 2.087, 0.0], [-4.174, 6.262, 0.0], [-2.087, 6.262, 1.476], [-2.087, 10.436, 1.476], [-6.262, 6.262, 1.476], [2.087, 6.262, 1.476], [-2.087, 2.087, 1.476], [-2.087, 8.349, 2.952], [-6.262, 4.174, 2.952], [2.087, 4.174, 2.952], [2.087, 8.349, 2.952], [-2.087, 4.174, 2.952], [0.0, 4.174, 4.428], [0.0, 8.349, 4.428], [-4.174, 4.174, 4.428], [-4.174, 8.349, 4.428], [0.0, 0.0, 4.428], [-0.037, 6.288, 5.925], [-4.176, 2.088, 5.931], [-4.138, 6.234, 5.926], [-4.167, 10.435, 5.88], [-0.007, 2.086, 5.881], [-6.268, 6.14, 7.337], [2.092, 6.379, 7.334], [-2.062, 2.191, 7.382], [-2.088, 6.263, 7.478], [-2.116, 10.337, 7.387], [2.085, 4.172, 8.588], [2.113, 8.482, 8.846], [-6.3, 4.041, 8.858], [-2.177, 8.33, 9.008], [-2.003, 4.193, 9.008], [0.014, 8.463, 10.35], [-4.193, 4.053, 10.356], [-4.427, 8.343, 10.314], [0.248, 4.172, 10.316], [-0.015, 0.005, 10.426], [0.723, 6.364, 11.635], [-4.905, 6.152, 11.64], [-7.154, 6.299, 11.734], [2.973, 6.22, 11.726], [0.017, 10.43, 11.918], [-2.088, 6.26, 14.098], [-0.788, 2.09, 14.178], [-3.39, 10.43, 14.167], [0.724, 4.779, 14.206], [-4.9, 7.741, 14.207], [2.071, 7.729, 14.209], [-6.249, 4.793, 14.219], [-1.3, 11.04, 14.266], [-2.88, 1.479, 14.27], [0.074, 6.821, 14.26], [-4.25, 5.698, 14.266], [-3.478, 3.616, 14.233], [-0.703, 8.901, 14.222], [-5.482, 9.821, 14.3], [1.3, 2.705, 14.308], [-4.176, 12.522, 14.377], [-2.759, 8.318, 14.411], [-1.422, 4.207, 14.416], [-3.554, 10.46, 16.331], [-2.102, 6.266, 16.312], [-0.632, 2.079, 16.338], [2.099, 7.562, 16.34], [-6.291, 4.953, 16.348], [0.664, 4.942, 16.353], [-4.85, 7.569, 16.352], [-3.515, 3.378, 16.356], [-0.671, 9.142, 16.348], [-5.649, 2.843, 16.538], [4.16, 8.355, 16.572], [1.463, 9.67, 16.538], [-2.77, 8.385, 16.543], [-1.428, 4.152, 16.551], [-4.158, 5.477, 16.561], [-0.036, 7.028, 16.546], [1.398, 2.866, 16.603], [-5.582, 9.643, 16.591], [4.149, 8.373, 18.874], [-1.453, 11.154, 18.854], [1.441, 9.673, 18.852], [2.761, 5.478, 18.862], [-2.748, 8.391, 18.855], [-0.036, 7.023, 18.86], [1.408, 2.85, 18.872], [-4.143, 5.494, 18.865], [-1.461, 4.193, 18.861], [0.617, 4.92, 18.632], [-4.8, 7.587, 18.63], [-2.102, 6.292, 18.588], [-0.676, 2.132, 18.616], [-6.283, 4.918, 18.623], [-3.505, 3.381, 18.618], [2.097, 7.568, 18.613], [-3.539, 10.446, 18.601], [-0.678, 9.114, 18.59], [-3.403, 10.415, 20.833], [-0.769, 9.034, 20.827], [2.078, 7.684, 20.832], [-4.967, 7.652, 20.853], [-2.095, 6.213, 20.825], [0.771, 4.873, 20.851], [-6.273, 4.873, 20.835], [-3.429, 3.536, 20.844], [-0.756, 2.017, 20.843], [1.304, 2.744, 21.102], [-4.204, 5.592, 21.106], [-1.307, 4.151, 21.076], [4.186, 8.302, 21.102], [-1.326, 11.167, 21.08], [1.301, 9.748, 21.073], [2.843, 5.619, 21.083], [-2.858, 8.273, 21.069], [-0.01, 6.946, 21.082]]}, "structure_relaxed_in_r2scan": {"lattice_angstrom": [[4.174, 8.349, 0.0], [-8.349, 4.174, 0.0], [-4.184, -2.817, 39.698]], "species": ["N", "N", "N", "N", "N", "N", "N", "N", "N", "Nb", "Nb", "Nb", "Nb", "Nb", "Nb", "Nb", "Nb", "Nb", "Nb", "Nb", "Nb", "Nb", "Nb", "N", "N", "Nb", "Nb", "Nb", "Nb", "N", "N", "N", "N", "N", "N", "N", "P", "P", "P", "P", "P", "In", "In", "In", "In", "In", "P", "P", "P", "P", "P", "In", "In", "In", "In", "In", "P", "P", "P", "P", "P", "In", "In", "In", "In", "In", "P", "P", "P", "P", "P", "In", "In", "In", "In", "In", "P", "P", "P", "P", "P", "In", "In", "In", "In", "In", "P", "P", "P", "P", "P", "In", "In", "In", "In", "In", "P", "P", "P", "P", "P", "In", "In", "In", "In", "In", "P", "P", "P", "P", "P", "In", "In", "In", "In", "In", "P", "P", "P", "P", "P", "N", "N", "N", "N", "N", "N", "N", "Nb", "Nb", "Nb", "Nb", "N", "N", "Nb", "Nb", "Nb", "Nb", "Nb", "Nb", "Nb", "Nb", "Nb", "Nb", "Nb", "Nb", "Nb", "Nb", "N", "N", "N", "N", "N", "N", "N", "N", "N", "Nb", "Nb", "Nb", "Nb", "Nb", "Nb", "Nb", "Nb", "Nb", "N", "N", "N", "N", "N", "N", "N", "N", "N", "Nb", "Nb", "Nb", "Nb", "Nb", "Nb", "Nb", "Nb", "Nb", "N", "N", "N", "N", "N", "N", "N", "N", "N"], "cartesian_positions_angstrom": [[-0.703, 3.537, -16.548], [-3.47, 4.851, -16.521], [0.755, 6.377, -16.59], [-0.755, 10.382, -16.596], [-2.113, 7.635, -16.507], [2.107, 9.131, -16.572], [-4.897, 9.06, -16.554], [-6.264, 6.295, -16.543], [-3.465, 11.885, -16.584], [2.855, 7.097, -16.335], [-2.867, 9.702, -16.296], [-1.298, 5.565, -16.323], [-5.609, 4.07, -16.362], [-2.866, 2.801, -16.334], [1.421, 4.339, -16.367], [0.002, 8.371, -16.305], [0.048, 1.532, -16.327], [-4.222, 6.881, -16.287], [-2.028, 7.841, -14.371], [2.038, 8.922, -14.408], [-6.265, 6.287, -14.372], [-3.459, 5.14, -14.241], [-0.718, 3.275, -14.265], [2.642, 6.874, -14.242], [-2.609, 9.851, -14.16], [0.545, 6.063, -14.26], [-0.529, 10.668, -14.258], [-3.6, 11.729, -14.247], [-4.716, 9.126, -14.211], [-5.55, 4.265, -14.236], [1.39, 4.126, -14.235], [-2.715, 2.825, -14.156], [-1.465, 5.594, -14.141], [0.006, 1.255, -14.157], [-4.15, 7.122, -14.063], [0.014, 8.364, -14.085], [-4.181, 10.448, -11.912], [-4.115, 5.126, -11.7], [-0.068, 3.225, -11.717], [-4.287, 2.879, -11.645], [0.132, 5.469, -11.642], [-6.264, 6.264, -10.459], [-2.043, 6.017, -10.296], [-2.121, 2.32, -10.297], [-2.208, 10.48, -10.339], [2.21, 6.22, -10.323], [-2.056, 8.272, -9.006], [2.059, 8.424, -8.992], [-6.398, 4.231, -8.849], [-6.125, 8.292, -8.844], [-2.082, 4.168, -8.582], [-0.002, 8.35, -7.462], [-4.298, 4.185, -7.342], [-4.067, 8.32, -7.388], [-0.102, 0.026, -7.384], [0.128, 4.159, -7.336], [-4.198, 2.062, -5.92], [-4.175, 6.268, -5.878], [-4.174, 10.434, -5.928], [0.001, 2.078, -5.874], [0.023, 6.288, -5.921], [2.087, 6.262, -4.428], [-2.087, 2.087, -4.428], [-2.087, 6.262, -4.428], [-2.087, 10.436, -4.428], [-6.262, 6.262, -4.428], [2.087, 8.349, -2.952], [-2.087, 4.174, -2.952], [-2.087, 8.349, -2.952], [-6.262, 4.174, -2.952], [2.087, 4.174, -2.952], [-4.174, 8.349, -1.476], [0.0, 0.0, -1.476], [0.0, 4.174, -1.476], [0.0, 8.349, -1.476], [-4.174, 4.174, -1.476], [-4.174, 10.436, 0.0], [0.0, 2.087, 0.0], [0.0, 6.262, 0.0], [-4.174, 2.087, 0.0], [-4.174, 6.262, 0.0], [-2.087, 6.262, 1.476], [-2.087, 10.436, 1.476], [-6.262, 6.262, 1.476], [2.087, 6.262, 1.476], [-2.087, 2.087, 1.476], [-2.087, 8.349, 2.952], [-6.262, 4.174, 2.952], [2.087, 4.174, 2.952], [2.087, 8.349, 2.952], [-2.087, 4.174, 2.952], [0.0, 4.174, 4.428], [0.0, 8.349, 4.428], [-4.174, 4.174, 4.428], [-4.174, 8.349, 4.428], [0.0, 0.0, 4.428], [-0.023, 6.285, 5.919], [-4.173, 2.088, 5.929], [-4.148, 6.238, 5.92], [-4.167, 10.436, 5.876], [-0.01, 2.087, 5.873], [-6.277, 6.138, 7.334], [2.101, 6.386, 7.341], [-2.059, 2.19, 7.388], [-2.085, 6.262, 7.458], [-2.115, 10.333, 7.386], [2.086, 4.172, 8.582], [2.15, 8.482, 8.848], [-6.318, 4.044, 8.841], [-2.166, 8.318, 8.994], [-2.012, 4.206, 8.995], [0.042, 8.476, 10.321], [-4.22, 4.065, 10.323], [-4.413, 8.306, 10.294], [0.237, 4.204, 10.296], [0.007, -0.003, 10.46], [0.791, 6.384, 11.621], [-4.966, 6.142, 11.65], [-7.21, 6.319, 11.713], [3.032, 6.195, 11.694], [-0.015, 10.447, 11.894], [-2.077, 6.288, 14.076], [-0.863, 2.119, 14.108], [-3.34, 10.444, 14.104], [0.684, 4.811, 14.134], [-4.885, 7.726, 14.15], [2.139, 7.664, 14.169], [-6.355, 4.882, 14.286], [-1.312, 11.001, 14.218], [-2.9, 1.56, 14.2], [0.241, 6.827, 14.228], [-4.388, 5.737, 14.268], [-3.597, 3.659, 14.188], [-0.608, 8.89, 14.166], [-5.347, 9.717, 14.244], [1.146, 2.814, 14.254], [-4.238, 12.513, 14.355], [-2.633, 8.311, 14.372], [-1.572, 4.248, 14.372], [-3.598, 10.491, 16.296], [-2.139, 6.263, 16.29], [-0.598, 2.049, 16.295], [1.958, 7.698, 16.33], [-6.12, 4.857, 16.377], [0.7, 4.956, 16.316], [-4.902, 7.584, 16.33], [-3.394, 3.4, 16.304], [-0.809, 9.123, 16.289], [-5.598, 2.817, 16.552], [4.174, 8.362, 16.531], [1.398, 9.718, 16.539], [-2.859, 8.38, 16.524], [-1.351, 4.162, 16.516], [-4.106, 5.513, 16.596], [-0.104, 7.01, 16.56], [1.419, 2.791, 16.531], [-5.615, 9.741, 16.526], [4.161, 8.398, 18.854], [-1.417, 11.135, 18.856], [1.382, 9.678, 18.837], [2.748, 5.646, 18.834], [-2.823, 8.364, 18.843], [-0.116, 6.929, 18.825], [1.415, 2.841, 18.851], [-4.108, 5.576, 18.842], [-1.386, 4.134, 18.822], [0.684, 4.892, 18.578], [-4.884, 7.695, 18.606], [-2.113, 6.247, 18.583], [-0.69, 2.096, 18.582], [-6.239, 4.908, 18.653], [-3.481, 3.441, 18.624], [2.031, 7.654, 18.607], [-3.506, 10.47, 18.593], [-0.722, 9.037, 18.603], [-3.431, 10.405, 20.836], [-0.668, 9.056, 20.839], [2.153, 7.632, 20.831], [-4.865, 7.579, 20.844], [-2.081, 6.286, 20.847], [0.712, 4.856, 20.822], [-6.362, 4.855, 20.852], [-3.539, 3.568, 20.846], [-0.753, 2.067, 20.843], [1.359, 2.77, 21.084], [-4.228, 5.566, 21.095], [-1.414, 4.173, 21.04], [4.161, 8.32, 21.128], [-1.396, 11.137, 21.112], [1.366, 9.763, 21.061], [2.822, 5.522, 21.056], [-2.768, 8.346, 21.082], [0.046, 6.964, 21.062]]}}, {"contact_face": "(111)", "contact_strains_percent": [5.2, -1.7], "area_angstrom2": 104.6, "formula": "In49N60Nb58P54", "electron_barrier_eV": 0.31, "hole_barrier_eV": 1.02, "interface_energy_J_per_m2": 1.14, "rough_electron_barriers_at_the_semiconductors_upper_and_lower_faces_from_the_field_in_its_middle_eV": [0.23, 0.39], "k_mesh": [4, 2, 1], "largest_force_eV_per_angstrom": 0.107, "relaxation_settled": true, "thickest_mixed_layer_angstrom": 0.0, "contact_atoms": 118, "contact_atoms_over_3.6_angstrom_from_the_semiconductors": 92, "structure_from_the_learned_potential": {"lattice_angstrom": [[4.174, 8.349, 0.0], [-8.349, 8.349, 0.0], [0.723, 4.206, 39.702]], "species": ["Nb", "Nb", "Nb", "Nb", "Nb", "Nb", "Nb", "Nb", "Nb", "Nb", "Nb", "Nb", "N", "N", "N", "N", "N", "N", "N", "N", "N", "N", "N", "N", "Nb", "Nb", "Nb", "Nb", "P", "P", "P", "P", "P", "P", "In", "In", "In", "In", "In", "In", "P", "P", "P", "P", "P", "P", "In", "In", "In", "In", "In", "In", "P", "P", "P", "P", "P", "P", "In", "In", "In", "In", "In", "In", "P", "P", "P", "P", "P", "P", "In", "In", "In", "In", "In", "In", "P", "P", "P", "P", "P", "P", "In", "In", "In", "In", "In", "In", "P", "P", "P", "P", "P", "P", "In", "In", "In", "In", "In", "In", "P", "P", "P", "P", "P", "P", "In", "In", "In", "In", "In", "In", "P", "P", "P", "P", "P", "P", "In", "In", "In", "In", "In", "In", "P", "P", "P", "P", "P", "P", "In", "Nb", "Nb", "Nb", "Nb", "Nb", "Nb", "N", "N", "N", "N", "N", "N", "N", "N", "N", "N", "N", "N", "Nb", "Nb", "Nb", "Nb", "Nb", "Nb", "Nb", "Nb", "Nb", "Nb", "Nb", "Nb", "N", "N", "N", "N", "N", "N", "N", "N", "N", "N", "N", "N", "Nb", "Nb", "Nb", "Nb", "Nb", "Nb", "Nb", "Nb", "Nb", "Nb", "Nb", "Nb", "N", "N", "N", "N", "N", "N", "N", "N", "N", "N", "N", "N", "Nb", "Nb", "Nb", "Nb", "Nb", "Nb", "Nb", "Nb", "Nb", "Nb", "Nb", "Nb", "N", "N", "N", "N", "N", "N", "N", "N", "N", "N", "N", "N"], "cartesian_positions_angstrom": [[-2.28, 10.838, -16.285], [-2.145, 5.24, -16.182], [1.21, 5.249, -16.235], [-6.824, 8.096, -16.152], [0.738, 10.639, -16.021], [-4.145, 13.334, -16.125], [-3.77, 7.746, -16.149], [-5.766, 10.879, -16.121], [-1.118, 13.627, -16.2], [-0.284, 2.187, -16.144], [2.447, 8.005, -16.307], [-0.775, 7.874, -15.892], [0.806, 8.919, -15.184], [-0.866, 11.759, -15.04], [2.668, 6.158, -15.06], [-5.346, 8.963, -15.01], [-2.325, 8.95, -15.014], [-2.683, 14.54, -15.062], [-4.002, 11.626, -15.033], [1.116, 3.425, -14.981], [-0.493, 6.081, -14.99], [-0.169, 0.455, -14.997], [-3.72, 6.081, -14.945], [-1.953, 3.393, -14.852], [-3.878, 9.879, -14.072], [-4.212, 15.336, -14.066], [-0.336, 4.301, -14.002], [-3.71, 4.326, -13.96], [-4.189, 14.472, -11.828], [-0.043, 3.075, -11.693], [0.038, 11.424, -11.686], [-4.183, 10.104, -11.736], [-0.037, 5.283, -11.627], [-4.176, 5.288, -11.61], [-6.273, 10.56, -10.382], [-2.092, 10.553, -10.398], [2.11, 6.173, -10.383], [-2.144, 14.525, -10.368], [-2.102, 2.316, -10.267], [-2.11, 6.079, -10.25], [2.053, 8.388, -9.042], [-2.029, 8.335, -9.025], [-6.281, 8.361, -8.997], [-6.213, 12.539, -8.758], [-2.131, 12.519, -8.761], [-2.082, 4.187, -8.566], [-0.019, -0.013, -7.489], [0.069, 4.169, -7.272], [0.009, 8.346, -7.46], [-0.065, 12.53, -7.274], [-4.164, 8.363, -7.509], [-4.171, 12.516, -7.284], [0.009, 2.026, -5.905], [0.018, 6.304, -5.895], [-0.011, 10.39, -5.898], [-4.184, 6.326, -5.912], [-4.17, 10.384, -5.906], [-4.18, 14.651, -5.906], [-6.262, 6.262, -4.428], [-6.262, 10.436, -4.428], [2.087, 6.262, -4.428], [-2.087, 2.087, -4.428], [-2.087, 6.262, -4.428], [-2.087, 10.436, -4.428], [-6.262, 8.349, -2.952], [2.087, 4.174, -2.952], [2.087, 8.349, -2.952], [-2.087, 4.174, -2.952], [-2.087, 8.349, -2.952], [-2.087, 12.524, -2.952], [0.0, 12.524, -1.476], [-4.174, 8.349, -1.476], [-4.174, 12.524, -1.476], [0.0, 0.0, -1.476], [0.0, 4.174, -1.476], [0.0, 8.349, -1.476], [-4.174, 6.262, 0.0], [-4.174, 10.436, 0.0], [-4.174, 14.611, 0.0], [0.0, 2.087, 0.0], [0.0, 6.262, 0.0], [0.0, 10.436, 0.0], [-2.087, 2.087, 1.476], [-2.087, 6.262, 1.476], [-2.087, 10.436, 1.476], [-2.087, 14.611, 1.476], [-6.262, 10.436, 1.476], [2.087, 6.262, 1.476], [-2.087, 4.174, 2.952], [-2.087, 8.349, 2.952], [-2.087, 12.524, 2.952], [-6.262, 8.349, 2.952], [2.087, 4.174, 2.952], [2.087, 8.349, 2.952], [0.0, 0.0, 4.428], [0.0, 4.174, 4.428], [0.0, 8.349, 4.428], [-4.174, 4.174, 4.428], [-4.174, 8.349, 4.428], [-4.174, 12.524, 4.428], [0.03, 2.082, 5.902], [-0.016, 6.257, 5.907], [0.006, 10.451, 5.908], [-4.188, 6.25, 5.919], [-4.161, 10.44, 5.914], [-4.192, 14.609, 5.906], [-2.115, 14.597, 7.381], [-6.24, 10.39, 7.394], [2.067, 6.286, 7.379], [-2.062, 2.108, 7.348], [-2.097, 6.23, 7.392], [-2.077, 10.492, 7.391], [-2.068, 8.367, 8.784], [2.078, 4.167, 8.814], [2.078, 8.398, 8.835], [-6.263, 8.295, 8.889], [-2.069, 4.133, 8.898], [-2.116, 12.566, 8.949], [-4.111, 8.245, 10.286], [-0.024, 8.404, 10.294], [4.145, 8.367, 10.325], [0.053, 4.149, 10.356], [-4.263, 12.509, 10.374], [0.002, 12.484, 10.397], [-3.39, 6.228, 11.731], [-4.462, 10.33, 11.735], [0.295, 6.307, 11.781], [-4.521, 14.642, 11.838], [-0.437, 10.394, 11.884], [0.109, 2.059, 11.9], [1.898, 10.588, 12.848], [1.96, 7.02, 13.582], [-1.104, 7.064, 13.648], [-2.849, 10.304, 13.706], [-4.351, 7.165, 13.728], [-6.13, 10.278, 13.725], [-3.357, 15.525, 13.774], [-2.734, 8.332, 14.404], [3.436, 8.236, 14.612], [0.318, 8.162, 14.657], [-6.0, 8.401, 14.644], [2.059, 5.465, 14.733], [-4.564, 11.151, 14.746], [-1.109, 5.504, 14.799], [-3.209, 13.912, 14.871], [-4.232, 5.508, 14.826], [0.684, 2.763, 14.811], [-1.442, 11.134, 14.865], [-2.452, 2.722, 14.924], [-0.841, 3.686, 15.791], [1.877, 9.101, 15.792], [0.027, 12.092, 15.919], [-4.318, 9.217, 15.846], [-3.044, 12.147, 15.876], [-6.192, 12.186, 15.972], [-7.692, 9.236, 16.003], [-1.381, 9.201, 15.979], [-2.749, 6.572, 16.015], [0.533, 6.396, 15.983], [-4.865, 14.858, 16.085], [-5.754, 6.504, 16.004], [0.255, 10.09, 17.115], [1.847, 7.52, 17.33], [-4.591, 12.961, 17.278], [-2.968, 10.262, 17.262], [-1.086, 7.311, 17.258], [0.487, 4.605, 17.309], [-5.971, 10.132, 17.117], [-4.364, 7.522, 17.347], [-2.506, 4.63, 17.168], [-0.937, 1.925, 17.207], [-3.208, 15.71, 17.291], [-1.597, 13.053, 17.287], [-2.677, 8.379, 18.406], [-1.171, 5.55, 18.631], [0.781, 2.699, 18.409], [-6.024, 8.485, 18.588], [-4.093, 5.556, 18.4], [-2.607, 2.845, 18.504], [3.534, 8.428, 18.368], [-3.217, 13.934, 18.669], [-1.288, 11.123, 18.398], [0.206, 8.462, 18.581], [2.115, 5.59, 18.394], [-4.674, 11.156, 18.569], [-1.438, 9.46, 19.819], [0.487, 6.514, 19.704], [-6.299, 12.249, 19.765], [-4.34, 9.276, 19.733], [-2.785, 6.612, 19.799], [-0.896, 3.624, 19.656], [-7.704, 9.369, 19.836], [-5.727, 6.529, 19.646], [-0.015, 12.228, 19.794], [1.893, 9.275, 19.699], [-4.897, 15.014, 19.747], [-2.97, 11.997, 19.704], [-4.438, 7.496, 21.092], [-2.506, 4.669, 20.945], [-0.956, 2.006, 21.095], [-3.2, 15.754, 20.91], [-1.662, 13.19, 21.042], [0.259, 10.288, 20.874], [1.805, 7.552, 21.118], [-4.571, 13.106, 20.884], [-3.038, 10.325, 21.152], [-1.137, 7.556, 20.879], [0.369, 4.735, 21.072], [-6.045, 10.336, 20.84], [-2.833, 8.42, 22.214], [-1.189, 5.818, 22.259], [0.721, 2.86, 22.204], [-6.05, 8.559, 22.183], [-4.149, 5.608, 22.23], [-2.638, 2.944, 22.285], [3.489, 8.394, 22.167], [-3.239, 14.047, 22.319], [-1.378, 11.287, 22.228], [0.234, 8.52, 22.288], [2.054, 5.654, 22.156], [-4.658, 11.341, 22.211]]}, "structure_relaxed_in_r2scan": {"lattice_angstrom": [[4.174, 8.349, 0.0], [-8.349, 8.349, 0.0], [0.902, 3.935, 39.706]], "species": ["Nb", "Nb", "Nb", "Nb", "Nb", "Nb", "Nb", "Nb", "Nb", "Nb", "Nb", "Nb", "N", "N", "N", "N", "N", "N", "N", "N", "N", "N", "N", "N", "Nb", "Nb", "Nb", "Nb", "P", "P", "P", "P", "P", "P", "In", "In", "In", "In", "In", "In", "P", "P", "P", "P", "P", "P", "In", "In", "In", "In", "In", "In", "P", "P", "P", "P", "P", "P", "In", "In", "In", "In", "In", "In", "P", "P", "P", "P", "P", "P", "In", "In", "In", "In", "In", "In", "P", "P", "P", "P", "P", "P", "In", "In", "In", "In", "In", "In", "P", "P", "P", "P", "P", "P", "In", "In", "In", "In", "In", "In", "P", "P", "P", "P", "P", "P", "In", "In", "In", "In", "In", "In", "P", "P", "P", "P", "P", "P", "In", "In", "In", "In", "In", "In", "P", "P", "P", "P", "P", "P", "In", "Nb", "Nb", "Nb", "Nb", "Nb", "Nb", "N", "N", "N", "N", "N", "N", "N", "N", "N", "N", "N", "N", "Nb", "Nb", "Nb", "Nb", "Nb", "Nb", "Nb", "Nb", "Nb", "Nb", "Nb", "Nb", "N", "N", "N", "N", "N", "N", "N", "N", "N", "N", "N", "N", "Nb", "Nb", "Nb", "Nb", "Nb", "Nb", "Nb", "Nb", "Nb", "Nb", "Nb", "Nb", "N", "N", "N", "N", "N", "N", "N", "N", "N", "N", "N", "N", "Nb", "Nb", "Nb", "Nb", "Nb", "Nb", "Nb", "Nb", "Nb", "Nb", "Nb", "Nb", "N", "N", "N", "N", "N", "N", "N", "N", "N", "N", "N", "N"], "cartesian_positions_angstrom": [[-2.304, 10.914, -16.296], [-2.129, 5.296, -16.167], [1.182, 5.344, -16.184], [-6.856, 8.159, -16.111], [0.695, 10.608, -16.019], [-4.229, 13.363, -16.058], [-3.797, 7.722, -16.045], [-5.808, 10.913, -16.081], [-1.317, 13.707, -16.018], [-0.371, 2.177, -15.975], [2.374, 8.033, -16.342], [-0.871, 7.869, -15.89], [0.75, 8.951, -15.168], [-0.914, 11.793, -15.034], [2.589, 6.197, -15.024], [-5.388, 8.999, -15.007], [-2.369, 9.004, -15.015], [-2.731, 14.564, -14.961], [-4.04, 11.692, -15.008], [1.098, 3.456, -14.984], [-0.531, 6.166, -14.942], [-0.264, 0.537, -14.932], [-3.754, 6.116, -14.911], [-1.985, 3.423, -14.869], [-3.906, 9.927, -14.099], [-4.294, 15.408, -14.052], [-0.354, 4.374, -13.998], [-3.725, 4.34, -13.968], [-4.181, 14.634, -11.778], [-0.041, 3.08, -11.696], [0.053, 11.424, -11.676], [-4.162, 9.91, -11.709], [-0.032, 5.293, -11.619], [-4.175, 5.293, -11.613], [-6.254, 10.549, -10.425], [-2.09, 10.55, -10.418], [2.109, 6.182, -10.357], [-2.123, 14.543, -10.34], [-2.08, 2.296, -10.278], [-2.103, 6.082, -10.238], [2.048, 8.39, -9.004], [-2.031, 8.343, -9.007], [-6.273, 8.379, -8.972], [-6.204, 12.52, -8.783], [-2.143, 12.513, -8.778], [-2.087, 4.17, -8.587], [-0.013, -0.01, -7.479], [0.075, 4.163, -7.293], [0.003, 8.347, -7.44], [-0.073, 12.523, -7.289], [-4.158, 8.37, -7.497], [-4.174, 12.517, -7.285], [0.006, 2.034, -5.904], [0.017, 6.292, -5.898], [-0.011, 10.398, -5.892], [-4.183, 6.318, -5.916], [-4.17, 10.391, -5.899], [-4.181, 14.651, -5.904], [-6.262, 6.262, -4.428], [-6.262, 10.436, -4.428], [2.087, 6.262, -4.428], [-2.087, 2.087, -4.428], [-2.087, 6.262, -4.428], [-2.087, 10.436, -4.428], [-6.262, 8.349, -2.952], [2.087, 4.174, -2.952], [2.087, 8.349, -2.952], [-2.087, 4.174, -2.952], [-2.087, 8.349, -2.952], [-2.087, 12.524, -2.952], [0.0, 12.524, -1.476], [-4.174, 8.349, -1.476], [-4.174, 12.524, -1.476], [0.0, 0.0, -1.476], [0.0, 4.174, -1.476], [0.0, 8.349, -1.476], [-4.174, 6.262, 0.0], [-4.174, 10.436, 0.0], [-4.174, 14.611, 0.0], [0.0, 2.087, 0.0], [0.0, 6.262, 0.0], [0.0, 10.436, 0.0], [-2.087, 2.087, 1.476], [-2.087, 6.262, 1.476], [-2.087, 10.436, 1.476], [-2.087, 14.611, 1.476], [-6.262, 10.436, 1.476], [2.087, 6.262, 1.476], [-2.087, 4.174, 2.952], [-2.087, 8.349, 2.952], [-2.087, 12.524, 2.952], [-6.262, 8.349, 2.952], [2.087, 4.174, 2.952], [2.087, 8.349, 2.952], [0.0, 0.0, 4.428], [0.0, 4.174, 4.428], [0.0, 8.349, 4.428], [-4.174, 4.174, 4.428], [-4.174, 8.349, 4.428], [-4.174, 12.524, 4.428], [0.017, 2.087, 5.897], [-0.018, 6.254, 5.913], [0.012, 10.451, 5.905], [-4.186, 6.251, 5.919], [-4.164, 10.438, 5.908], [-4.192, 14.607, 5.901], [-2.114, 14.587, 7.378], [-6.252, 10.416, 7.382], [2.072, 6.276, 7.382], [-2.064, 2.122, 7.366], [-2.1, 6.211, 7.408], [-2.075, 10.466, 7.382], [-2.055, 8.351, 8.791], [2.077, 4.171, 8.837], [2.087, 8.391, 8.829], [-6.281, 8.314, 8.848], [-2.093, 4.134, 8.944], [-2.13, 12.537, 8.924], [-4.141, 8.285, 10.24], [-0.002, 8.408, 10.3], [4.156, 8.404, 10.324], [0.053, 4.159, 10.381], [-4.247, 12.525, 10.391], [-0.058, 12.422, 10.418], [-3.709, 6.24, 11.701], [-4.398, 10.334, 11.738], [0.279, 6.322, 11.805], [-4.459, 14.678, 11.824], [-0.4, 10.336, 11.951], [0.148, 2.082, 11.938], [1.942, 10.61, 12.865], [1.998, 6.964, 13.639], [-1.036, 6.99, 13.792], [-2.852, 10.239, 13.778], [-4.257, 7.093, 13.862], [-6.07, 10.294, 13.738], [-3.283, 15.418, 13.851], [-2.639, 8.248, 14.583], [3.507, 8.192, 14.662], [0.389, 8.116, 14.748], [-5.933, 8.398, 14.428], [2.182, 5.388, 14.72], [-4.572, 11.177, 14.765], [-1.01, 5.302, 14.795], [-3.124, 13.776, 14.886], [-4.128, 5.335, 14.759], [0.77, 2.672, 14.922], [-1.37, 11.037, 14.942], [-2.384, 2.549, 14.98], [-0.763, 3.648, 15.866], [1.925, 9.007, 15.788], [0.149, 12.078, 15.864], [-4.296, 9.255, 15.834], [-2.982, 12.026, 15.866], [-6.105, 12.202, 15.968], [-7.525, 9.113, 16.058], [-1.27, 9.171, 16.122], [-2.606, 6.312, 16.114], [0.577, 6.247, 15.981], [-4.708, 14.76, 16.114], [-5.665, 6.31, 16.07], [0.356, 9.971, 17.238], [1.949, 7.336, 17.324], [-4.512, 12.816, 17.321], [-2.935, 10.194, 17.284], [-0.987, 7.152, 17.283], [0.611, 4.46, 17.364], [-5.936, 10.054, 17.205], [-4.251, 7.405, 17.284], [-2.398, 4.354, 17.24], [-0.807, 1.71, 17.243], [-3.045, 15.575, 17.317], [-1.459, 12.826, 17.269], [-2.608, 8.286, 18.296], [-1.075, 5.357, 18.687], [0.864, 2.571, 18.487], [-5.871, 8.254, 18.677], [-3.963, 5.458, 18.318], [-2.487, 2.542, 18.626], [3.664, 8.214, 18.344], [-3.139, 13.742, 18.708], [-1.227, 10.94, 18.46], [0.327, 8.15, 18.673], [2.254, 5.432, 18.507], [-4.589, 10.99, 18.656], [-1.327, 9.265, 19.777], [0.556, 6.231, 19.774], [-6.208, 12.07, 19.823], [-4.22, 9.09, 19.75], [-2.674, 6.494, 19.775], [-0.798, 3.421, 19.747], [-7.582, 9.226, 19.817], [-5.621, 6.316, 19.673], [0.129, 12.095, 19.73], [2.012, 9.093, 19.756], [-4.782, 14.859, 19.794], [-2.863, 11.888, 19.786], [-4.312, 7.316, 21.093], [-2.396, 4.566, 20.88], [-0.795, 1.793, 21.186], [-3.112, 15.653, 20.856], [-1.489, 13.063, 21.1], [0.347, 10.177, 20.85], [1.81, 7.429, 21.011], [-4.506, 12.961, 20.889], [-2.941, 10.142, 21.095], [-1.025, 7.443, 20.894], [0.466, 4.463, 21.206], [-5.895, 10.159, 20.857], [-2.736, 8.331, 22.211], [-1.052, 5.659, 22.289], [0.898, 2.6, 22.271], [-5.918, 8.358, 22.223], [-3.995, 5.442, 22.244], [-2.554, 2.765, 22.274], [3.553, 8.18, 22.207], [-3.076, 13.863, 22.269], [-1.3, 11.122, 22.211], [0.414, 8.337, 22.282], [2.084, 5.525, 22.218], [-4.478, 11.075, 22.269]]}}], "notes_on_the_results": {"notes": ["in cells 1 and 2 the two interfaces together are rich in the semiconductor's anions, as the search could choose among a face's endings and add atoms; a real contact with fewer to draw on could have another barrier", "the relaxation of cell 1 stopped before it had settled, so those values aren't a fully relaxed interface's", "at this strain the contact's ideal crystal is unstable, and distorts in the cell as it does in the bulk; the interface energy is rough, since a thin film needn't distort just as that bulk does, and each 0.03 eV an atom between them is worth about 0.3 J/m², or 25% of the interface energy", "the search could add or remove atoms at the chemical potentials given, as if from a reservoir, and the interface energy includes what that gained; had the two crystals been their only source, with pure elements left over, the same cells would give 1.38 J/m², or less if those elements reacted in turn"]}, "run_times": ["structure search with the learned potential PET-MAD, 6 runs (105 to 221 atoms): 564 to 1,122 s each on 16 vCPUs (AMD EPYC).", "r²SCAN relaxation in our DFT code, 2 runs (193 to 221 atoms): 953 to 1,351 s each on 16 vCPUs (AMD EPYC).", "r²SCAN single point in our DFT code (193 atoms): 261 s on 60 vCPUs (AMD EPYC).", "r²SCAN single point in our DFT code (221 atoms): 116 s on 60 vCPUs (AMD EPYC).", "relaxation of the strained bulk contact with the learned potential PET-MAD, 2 runs (2 atoms): 15 to 26 s each on 4 vCPUs (AMD EPYC).", "relaxations of a shaken bulk supercell with the learned potential PET-MAD, 2 runs (72 to 96 atoms): 58 to 82 s each on 16 vCPUs (AMD EPYC).", "r²SCAN relaxation of a bulk supercell of the contact in our DFT code, 2 runs (72 to 96 atoms): 72 to 179 s each on 16 vCPUs (Intel Xeon).", "r²SCAN single point of a bulk supercell of the contact in our DFT code, 4 runs (72 to 96 atoms): 22 to 241 s each on 16 vCPUs (AMD EPYC, Intel Xeon).", "r²SCAN single points of the bulk references in our DFT code (2 atoms): 8 s on 16 vCPUs (Intel Xeon)."]}